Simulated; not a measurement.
{"formula": "ZnSO4·7H2O", "space_group": "P2_12_12_1", "property": "relaxed structure and ground state", "method": {"name": "SCAN", "program": "VASP 6.6.1", "in_general": "The crystal is relaxed with density functional theory in VASP, a plane-wave PAW code, using SCAN, a meta-GGA functional, with spin. DFT starts from a learned potential's guess (PET-MAD or PET-OMat) where that lies near the starting structure, and from the starting structure too where the guess goes far. A few collinear magnetic orders are tried wherever a moment survives, and the relaxation keeps the starting symmetry unless such an order lowers it. All this is at 0 K, for perfectly ordered crystals, without zero-point energy, spin–orbit coupling, a Hubbard U or long-range dispersion forces. VASP gives the energies, forces and stresses, and our own optimiser moves the atoms and the cell, with the stress corrected for the finite cutoff."}, "values": {"volume_Å3_per_atom": 8.67, "density_g_per_cm3": 2.04, "formation_energy_eV_per_atom": -1.194, "band_gap_eV": 5.51, "least_direct_gap_eV": 5.51, "magnetic_order": "none"}, "structure": {"cell": {"a": 6.687, "b": 11.766, "c": 11.908}, "sites": [["Zn", "4a", 0.0397, 0.0821, 0.3951], ["H", "4a", -0.0125, 0.517, 0.3668], ["H", "4a", 0.0173, 0.8964, 0.5258], ["H", "4a", 0.0257, 0.6373, 0.8882], ["H", "4a", 0.05, 0.5655, 0.4836], ["H", "4a", 0.1026, 0.2681, 0.2791], ["H", "4a", 0.1313, 0.7661, 0.197], ["H", "4a", 0.0938, 0.9043, -0.0027], ["H", "4a", 0.2264, 0.5824, 0.9386], ["H", "4a", 0.1675, 0.7788, 0.9662], ["H", "4a", 0.1994, 0.8798, 0.4449], ["H", "4a", 0.1882, 0.4211, 0.7249], ["H", "4a", 0.198, 0.9188, 0.7239], ["H", "4a", 0.2438, 0.5449, 0.682], ["H", "4a", 0.2541, 0.9538, 0.2463], ["S", "4a", 0.0032, 0.2216, 0.8226], ["O", "4a", -0.0005, 0.2436, 0.3325], ["O", "4a", 0.0173, 0.3474, 0.8245], ["O", "4a", 0.064, 0.4992, 0.4348], ["O", "4a", 0.0693, 0.1744, 0.9305], ["O", "4a", 0.0696, 0.9185, 0.4526], ["O", "4a", 0.1091, 0.6307, 0.9554], ["O", "4a", 0.134, 0.1774, 0.7305], ["O", "4a", 0.2043, 0.6867, 0.7002], ["O", "4a", 0.1916, 0.0297, 0.2437], ["O", "4a", 0.1928, 0.8598, 0.9548], ["O", "4a", 0.2368, 0.5368, 0.1683]], "relaxed_in": "SCAN", "starting_structure": "a measured one from the Crystallography Open Database", "before_relaxation": {"space_group": "P2_12_12_1", "cell": {"a": 6.772, "b": 11.728, "c": 11.973}, "sites": [["Zn", "4a", 0.0399, 0.0777, 0.3939], ["H", "4a", 0.015, 0.518, 0.374], ["H", "4a", 0.026, 0.885, 0.496], ["H", "4a", 0.038, 0.631, 0.903], ["H", "4a", 0.06, 0.568, 0.475], ["H", "4a", 0.085, 0.254, 0.271], ["H", "4a", 0.092, 0.754, 0.193], ["H", "4a", 0.122, 0.904, 0.005], ["H", "4a", 0.176, 0.585, 0.945], ["H", "4a", 0.186, 0.81, 0.965], ["H", "4a", 0.197, 0.871, 0.432], ["H", "4a", 0.21, 0.436, 0.714], ["H", "4a", 0.216, 0.912, 0.724], ["H", "4a", 0.238, 0.542, 0.695], ["H", "4a", 0.246, 0.964, 0.25], ["S", "4a", 0.0092, 0.2266, 0.817], ["O", "4a", 0.0047, 0.2392, 0.3293], ["O", "4a", 0.0171, 0.3511, 0.814], ["O", "4a", 0.0657, 0.5097, 0.4376], ["O", "4a", 0.0737, 0.1851, 0.9247], ["O", "4a", 0.0737, 0.9147, 0.4512], ["O", "4a", 0.1091, 0.627, 0.96], ["O", "4a", 0.1369, 0.1803, 0.7287], ["O", "4a", 0.1924, 0.6886, 0.7047], ["O", "4a", 0.1939, 0.0288, 0.2485], ["O", "4a", 0.2032, 0.8642, 0.964], ["O", "4a", 0.2269, 0.5318, 0.1726]]}}, "measured": ["The calculation began from the structure of COD 9017540 (Anderson et al., Mineralogical Magazine, 2005)."], "notes_on_the_results": {"notes": ["Relaxed ZnSO₄·7H₂O: space group P2_12_12_1, 108 atoms in the primitive cell, 8.67 Å³ per atom, 2.04 g/cm³", "Neighbours: Zn has 6 O at 2.04 to 2.16 Å [ZnO₆ octahedron, angles 86 to 96°]. H1, H2, H3, H4, H6, H9, H11 and H12 have 1 O at 0.97 to 0.98 Å, and face 1 O at 1.75 to 1.89 Å (O–H···O 159 to 173°). H5, H7, H8, H10, H13 and H14 have 1 O at 0.98 to 0.99 Å, and face 1 O at 1.68 to 1.74 Å (O–H···O 170 to 177°). S has 4 O (2 at 1.47, 1 at 1.48 and 1 at 1.50 Å). O1, O5, O6, O9, O10 and O11 have 2 H at 0.97 to 0.99 Å (104 to 109° apart) and 1 Zn at 2.04 to 2.16 Å. O2, O4, O7 and O8 have 1 S at 1.47 to 1.50 Å. O3 has 2 H at 0.98 Å (106° apart).", "The strongest bonds, judged by their lengths, form separate ZnO₆H₁₂, SO₄ and H₂O groups, and the shortest contact between those is H–O at 1.68 Å. Between atoms other than H it is O–O at 2.66 Å.", "DFT ends in this structure both from the starting structure and from a learned potential's guess.", "Formation energy: −1.194 eV per atom, from hcp Zn (space group P6_3/mmc), H₂ molecules, orthorhombic S₈ (space group Fddd) and O₂ molecules.", "Magnetism: no moments survive from a start with parallel spins.", "Band gap (SCAN): 5.51 eV, direct, at Γ."]}, "run_times": {"this_calculation": ["The learned potential PET-MAD, first guess at the structure, which DFT may not use (108 atoms): 69 s on 4 vCPUs (Intel Xeon).", "VASP, SCAN single point, 2 runs (108 atoms, 8 k-points, spin-polarised, light settings): 37 to 39 min each on 16 vCPUs (AMD EPYC).", "The learned potential PET-OMat, finite-difference Hessian to precondition DFT's relaxation, 4 runs (108 atoms): 46 to 75 s each on 4 vCPUs, summing to 4.0 min.", "VASP, SCAN relaxation, 2 runs (108 atoms): 98 min (8 k-points, 10 steps) and 3.3 h (4 k-points, 20 steps) on 16 vCPUs.", "VASP, SCAN relaxation (108 atoms, 24 k-points, 3 steps): 52 min on 32 vCPUs (AMD EPYC).", "VASP, SCAN relaxation, unconverged (108 atoms, 4 k-points, 26 steps): 3.1 h on 16 vCPUs (Intel Xeon).", "VASP, SCAN single point with band energies (108 atoms, 12 k-points, bands at 50 k-points): 80 min on 16 vCPUs (AMD EPYC).", "Together these used 198 vCPU-hours."]}}